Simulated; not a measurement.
{"formula": "ScRh2Sn", "space_group": "Fm-3m", "property": "magnetic moments under pressure", "method": {"name": "r²SCAN, from cells of slightly less and more volume with the shape and atoms relaxed, at 0 K", "program": "dft", "known_error": "In our tests of r²SCAN on three strongly magnetic metals, the net moment's fall with pressure was within 12% of the measured one in two of them, but three times too small in YFe₂, and in 29 crystals whose d ln m/d ln V was 1 or more, another meta-GGA found no magnetic order in half, and typically differed by a factor of two in the rest."}, "notes": ["The values leave out spin–orbit coupling.", "The remaining notes are on the crystal's structure and ground state.", "The magnetic orders were compared without spin–orbit coupling, which is strong on Rh, and can change which is lowest."], "caution": "The crystal's structure or ground state is in some doubt; see the notes after the results.", "structure": {"cell": {"a": 6.407}, "sites": [["Sc", "4a", 0, 0, 0], ["Rh", "8c", 0.25, 0.25, 0.25], ["Sn", "4b", 0.5, 0.5, 0.5]], "relaxed_in": "r²SCAN", "starting_structure": "a calculated one from the Open Quantum Materials Database"}, "values": {"log_moment_slope_with_log_volume": 2.97, "hydrostatic_bulk_modulus_GPa": 169}, "ground_state": {"method": "r²SCAN", "program": "dft", "energy_above_hull_meV_per_atom": 20, "magnetic_order": "ferromagnetic"}, "notes_on_the_results": {"notes": ["With 2% less and more volume (steps of 0.02 in ln V), and the shape and atoms relaxed, in the same magnetic order, the pressure changes by +3.54 and −3.21 GPa, which is a bulk modulus of 169 GPa.", "The integral of the spin density's size, which is 0.20 μB per atom, changes by −5.76% when squeezed and by +6.12% when stretched, so d ln m/d ln V is 2.97. The net moment changes by −0.035 and +0.036 μB per formula unit.", "The remaining notes are on the crystal's structure and ground state.", "The crystal lies 20 meV per atom above another structure of this formula, one from OQMD in space group I4/mmm.", "DFT often gives a metal weak moments that the real one lacks, so this one's may not be real."]}, "run_times": {"this_property": ["r²SCAN relaxation in a fixed cell, 3 runs (4 atoms, 15×15×15 k-mesh, spin-polarised, 1 step): 9 to 13 s each on 16 vCPUs (Intel Xeon), summing to 31 s."]}}